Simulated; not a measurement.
{"formula": "Nb2O5", "space_group": "C2/c", "property": "point defect", "of": {"defect": "Pr on Nb's site"}, "method": {"name": "HSE06 supercell at one k-point, with the atoms held where r²SCAN left them after a search in PBEsol, and corrected for its size, with the 4f electrons of Pr held in the core, as many as Pr³⁺ has", "program": "VASP 6.6.1, with our DFT code for the band gap and the permittivities, and pydefect 0.10.1 for the correction", "known_error": "This sort of defect wasn't checked systematically, but donors' levels deeper than 0.1 eV were 0.3 eV from measured ones on average, and anion vacancies' 0.5 eV; any level at which the 4f shell of Pr gains or loses an electron is missing, and so is any charge that needs one."}, "notes": ["Charges from +4 to −2 were calculated, in a supercell of 70 atoms whose images lie 9.7 Å apart. There, at one mean-value k-point, away from Γ, VASP relaxed 22 defect structures with PBEsol, and then, with r²SCAN, the best at each charge that the defect held. A relaxation stops, often at its first step in the second functional, once it is predicted to gain under 4 meV more in the first or 8 meV in the second, and that gain is counted. One that runs out of steps may have up to 50 meV left. The size correction (after Kumagai and Oba) uses a static permittivity of 17 to 58 by axis.", "This Pr has no valence electron left to give once the defect's charge is −2, so at +2 the further holes are on the host's atoms, some of which may have formed a new bond. Only the nearest neighbours are listed, so longer bonds may be left out.", "In such a compound of Nb, HSE06's gap may be too wide as well as too narrow, and the levels' depths err with it.", "The remaining notes are on the crystal's structure and ground state.", "In a wide-gap oxide of Ti, V, Nb, Ta, Mo or W, the gap in r²SCAN is typically 0 to 15% below the measured edge of absorption, by our tests."], "caution": "Some of these results are doubtful; see the notes after them.", "values": {"host_band_gap_eV": 4.07, "stable_charges": [2, -2], "further_charges_may_be_stable": true, "transition_levels": [{"charges": "+2/-2", "above_valence_band_eV": 1.63, "below_conduction_band_eV": 2.44}]}, "structure": {"cell": {"a": 12.795, "b": 4.893, "c": 5.579, "beta": 104.56}, "sites": [["Nb", "8f", 0.1403, 0.2423, 0.251], ["O", "4e", 0, 0.1058, 0.25], ["O", "8f", 0.1099, 0.4453, 0.9733], ["O", "8f", 0.2055, 0.07, 0.6281]], "relaxed_in": "r²SCAN", "starting_structure": "a measured one from the Crystallography Open Database"}, "ground_state": {"method": "r²SCAN", "program": "our DFT code", "energy_above_hull_meV_per_atom": 0, "magnetic_order": "none"}, "notes_on_the_results": {"notes": ["VASP then ran HSE06 on seven of the defect's structures and on the perfect cell, with the atoms held. Those are the states that were stable in r²SCAN or might become so, and the hybrid hasn't tested any other charge. The valence-band top is the perfect cell's highest level, moved by r²SCAN's step from its k-point to the true top, and the gap of 4.1 eV is HSE06's by our DFT code.", "A charge of +3 isn't counted, since its last carriers may belong to the host, and stay near the defect only in so small a cell. But it may be a real state of the defect.", "As the Fermi level rises through the gap, the defect's charge seems to go from +3 to +2, then −2. (+3/+2) isn't settled, and came out 0.08 eV above the valence-band top and 3.99 eV below the conduction-band bottom. (+2/−2) lies 1.63 eV above the valence-band top and 2.44 eV below the conduction-band bottom. It takes more than one electron at once (negative U), and there the charge +1 lies 0.32 eV higher, 0 lies 0.54 eV higher and −1 lies 0.50 eV higher.", "Counting from the valence-band top, the study from r²SCAN's energies, in the same gap, has (+2/−2) at 1.61 eV.", "At a charge of −2, it has 6 O at 2.20 to 2.47 Å, where Nb had 6 O at 1.80 to 2.22 Å. At a charge of +2, it has 5 O at 2.28 to 2.71 Å, where Nb had 6 O at 1.80 to 2.22 Å, and lies 0.5 Å off the site, and one O atom has moved 1.9 Å away from the defect's site. At a charge of +3, with one unpaired electron, it has 5 O at 2.28 to 2.74 Å, where Nb had 6 O at 1.80 to 2.22 Å, and lies 0.5 Å off the site, and one O atom has moved 1.8 Å away from the defect's site.", "At a charge of +3, HSE06 leaves a force of 1.9 eV/Å, net of any in the perfect cell, on an atom, so that state might gain up to some tenths of an eV by relaxing.", "The 4f electrons of Pr are held in the core, so any band edge, level or trapping that they would bring is left out. That near the valence-band top, and at so high a charge, (+3/+2) may not lie in the gap at all, given the error of the correction for the cell's size."]}, "run_times": {"this_property": ["Our DFT code, r²SCAN single point (14 atoms, 60 k-points): 4 s on 4 vCPUs (AMD EPYC).", "Our DFT code, HSE06 single point with band energies (14 atoms, 36 k-points, bands at 5 k-points): 32 s on 16 vCPUs (AMD EPYC).", "Our DFT code, r²SCAN single point with band energies (14 atoms, 120 k-points, bands at 4 k-points): 5 s on 4 vCPUs (AMD EPYC).", "Our DFT code, r²SCAN DFPT Γ-point phonons, permittivity and Born charges with their ground state (14 atoms, 60 k-points, 60-point k-mesh for the density and further k-points of its own for the field's response): 16 s on 16 vCPUs (AMD EPYC).", "pydefect, finite-size charge corrections, 37 runs: 2 to 5 s each on 4 vCPUs, summing to 90 s.", "Its runs, timed or not, include those on the perfect crystal, and the semilocal search for the defect's structures."]}}